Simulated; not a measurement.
{"formula": "Ba2PaZrO6", "space_group": "P4/mmm", "property": "magnetic ground state among collinear orders", "method": {"name": "r²SCAN", "program": "dft", "known_error": "On compounds of Ce, Yb and the actinides in our tests, it told rightly whether a magnet has a net moment or is an antiferromagnet in 29 of 41, and gave moments to 30 of 43 that have no magnetic order. Its competing phases and elements may have used any of our builds. Put on one zero, their energies agreed within 0.13 meV per atom in nine of ten, but about one magnetic run in fifty ended in another state."}, "notes": ["The moments are spins alone, and a site's is that within a sphere whose radius is about 0.4 of its atom's shortest bond.", "The values with spin–orbit coupling rest on a further run, with no atom moved and the spins started along c. All the others leave it out.", "The polarisation is averaged over about 0.1 eV.", "Few compounds of Pa have been made, so a missing competing phase is likelier than usual.", "A partly filled 5f shell has several states in r²SCAN, and a calculation can end in one that is up to 0.1 eV per atom above the lowest, with another gap and another ranking of the magnetic orders.", "The moments on protactinium are the spins alone, without the orbital moment, which opposes the spin and is usually as large or larger. The real moments on protactinium, and their order, may be quite different, or they may vanish.", "r²SCAN can give a metal moments that are too large, or that the real one lacks, and can choose the wrong order."], "caution": "Some of these results are doubtful; see the notes after them.", "values": {"magnetic_order": "ferromagnetic", "kind_of_order_is_decided_in_this_method": false, "net_moment_μB_per_formula_unit": 0.8, "magnetisation_T": 0.057, "site_moments_μB": {"Pa": 0.57}, "spin_polarisation_at_fermi_level_percent": 89, "with_spin_orbit": {"sizes_of_spin_moments_μB": {"Pa": 0.5}, "net_spin_moment_μB_per_formula_unit": 0.7}, "without_it_on_the_same_k_points": {"sizes_of_spin_moments_μB": {"Pa": 0.56}, "net_spin_moment_μB_per_formula_unit": 0.75}, "list_of_orders": [{"order": "spins opposed in none of the Pa–Pa pairs at 4.35 Å and all at 8.70 Å", "energy_meV_per_magnetic_atom": -0.3}, {"order": "spins opposed in all of the Pa–Pa pairs at 4.35 Å and none at 8.70 Å", "energy_meV_per_magnetic_atom": -0.2}, {"order": "spins opposed in all of the Pa–Pa pairs at 4.35 Å and all at 8.70 Å", "energy_meV_per_magnetic_atom": -0.1}, {"order": "parallel spins", "energy_meV_per_magnetic_atom": 0}]}, "structure": {"cell": {"a": 4.349, "c": 8.703}, "sites": [["Ba", "2g", 0, 0, 0.2724], ["Pa", "1c", 0.5, 0.5, 0], ["Zr", "1d", 0.5, 0.5, 0.5], ["O", "2e", 0, 0.5, 0.5], ["O", "2f", 0, 0.5, 0], ["O", "2h", 0.5, 0.5, 0.2614]], "relaxed_in": "r²SCAN", "starting_structure": "a calculated one from the Alexandria database"}, "ground_state": {"method": "r²SCAN", "program": "dft", "energy_above_hull_meV_per_atom": 49}, "notes_on_the_results": {"notes": ["By their coarse meshes of k-points, the list's energies can be several meV off.", "The magnetic order is undecided, since the lowest states are too close to rank with confidence. One of them has opposed spins and no net moment, and the values are for another. The pairs that O bridges at over 140° are Pa–O–Pa at 4.35 Å (180°).", "This is the lowest state found from 14 collinear starts. The list's distances and energies, per Pa, are from rougher runs with fewer k-points, on the structure relaxed from parallel spins. With the full k-points, and relaxed only where that promised a gain, the best other state lies 0.5 meV per Pa higher. The list leaves out further states, from +0.5 up.", "r²SCAN puts the filled 5f levels of protactinium too high and the empty ones too low, which can close a gap, and then makes its magnetic order and spin polarisation unreliable. Such salts are usually insulators, so the real crystal may well have a gap."]}}